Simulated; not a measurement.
{"formula": "La2SnS5", "space_group": "Pbam", "property": "point defect", "of": {"defect": "Mg on La's site"}, "method": {"name": "DD-RSH-CAM supercell at one k-point, with the atoms held where r²SCAN left them after a search in PBEsol, and corrected for its size", "program": "VASP 6.6.1, with our DFT code for the band gap and the permittivities, and pydefect 0.10.1 for the correction", "known_error": "Four deep acceptors' levels were 0.4 to 1.2 eV deeper than measured."}, "notes": ["VASP then ran DD-RSH-CAM on three of the defect's structures and on the perfect cell, with the atoms held. Those are the states that were stable in r²SCAN or might become so, and the hybrid hasn't tested any other charge. The valence-band top is the perfect cell's highest level, moved by r²SCAN's step from its k-point to the true top, and the gap of 0.6 eV is DD-RSH-CAM's by our DFT code. These values leave out spin–orbit coupling, which hardly changes the ground state's gap. DD-RSH-CAM's share of exact exchange falls from 100% at short range to 10% at long range, which is the inverse of the crystal's electronic permittivity, and is half way between at 0.4 Å.", "Only the nearest neighbours are listed, so longer bonds may be left out.", "A shallow level's depth isn't the hybrid's own, since the model takes its mass and permittivity from the study in r²SCAN."], "caution": "Some of these results are doubtful; see the notes after them.", "values": {"host_band_gap_eV": 0.64, "stable_charges": [0, -1], "transition_levels": [{"charges": "0/-1", "above_valence_band_eV": 0.01, "below_conduction_band_eV": 0.63, "kind": "shallow acceptor"}]}, "structure": {"cell": {"a": 7.978, "b": 11.352, "c": 4.024}, "sites": [["La", "4g", 0.0742, 0.3312, 0], ["Sn", "2b", 0, 0, 0.5], ["S", "2d", 0, 0.5, 0.5], ["S", "4g", 0.1867, 0.0697, 0], ["S", "4h", 0.1431, 0.7987, 0.5]], "relaxed_in": "r²SCAN", "starting_structure": "a calculated one from the Materials Project"}, "ground_state": {"method": "r²SCAN", "program": "our DFT code", "energy_above_hull_meV_per_atom": 0, "magnetic_order": "none"}, "notes_on_the_results": {"notes": ["Those differ slightly, which adds to the error of any difference between the runs, and can by itself fail a check.", "Charges from +1 to −1 were calculated, in a supercell of 64 atoms whose images lie 11.3 Å apart. There, at one mean-value k-point, away from Γ, VASP relaxed eleven defect structures with PBEsol, and then, with r²SCAN, the best at each charge that the defect held. A relaxation stops, often at its first step in the second functional, once it is predicted to gain under 4 meV more in the first or 8 meV in the second, and that gain is counted. One that runs out of steps may have up to 50 meV left. The size correction (after Kumagai and Oba) uses a static permittivity of 22 to 27 by axis, from our DFT code's perturbation theory with r²SCAN. That functional gives this crystal a direct gap of only 0.31 eV, so the permittivity is a rough one, from a coarse k-mesh that avoids the points of high symmetry.", "As the Fermi level rises through the gap, the defect's charge goes from 0 to −1. (0/−1) is shallow: no deeper state of its hole was found, and a hydrogen-like model with a calculated band mass of 0.64 free-electron masses binds it by roughly 0.015 eV. No positive state was found to be stable in the gap (though the crossing (+1/−1) lies only 0.11 eV inside the valence band).", "Counting from the valence-band top, the study from r²SCAN's energies, in HSE06's gap of 0.6 eV, has (0/−1) shallow, about 0.015 eV from the valence-band top by a hydrogen-like model.", "At a charge of −1, it has 5 S at 2.47 to 2.66 Å, where La had 9 S at 2.84 to 3.31 Å (of which 4 S are now 3.84 to 4.02 Å away), and lies 1.0 Å off the site.", "In DD-RSH-CAM some of the charge is in a band at a charge of 0, so that state is left out.", "These further numbers aren't settled. A state at a charge of 0 isn't counted, since some of the charge is in a band. If it is counted, then by DD-RSH-CAM's own states, at +1, 0 and −1, (0/−1) lies 0.19 eV above the valence-band top. The energy of so spread a hole depends on the cell. At its one k-point, the perfect crystal's highest filled level lies 0.06 eV below the valence-band top, and the hole gains up to 0.16 eV by exchange with itself.", "The remaining notes are on the crystal's structure and ground state.", "In r²SCAN, a gap as narrow as this crystal's is often half the real one, or less."]}, "run_times": {"this_property": ["Our DFT code, r²SCAN DFPT permittivity and Born charges with their ground state (16 atoms, 120 k-points, further k-points of its own for the field's response): 93 s on 16 vCPUs (AMD EPYC).", "Our DFT code, RPA@r²SCAN dielectric matrix at one q-point with its ground state (16 atoms, 2 k-points, 1,521 empty bands, 150 eV screening cutoff): 37 s on 16 vCPUs (AMD EPYC).", "Our DFT code, DD-RSH-CAM single point (16 atoms, 48 k-points): 2.2 min on 32 vCPUs (AMD EPYC).", "Our DFT code, DD-RSH-CAM's screened stand-in single point with band energies, 2 runs (16 atoms, 48 k-points): 2.3 min (bands at 1 k-point) and 2.7 min (bands at 4 k-points) on 32 vCPUs (AMD EPYC).", "Our DFT code, r²SCAN single point (16 atoms, 24 k-points): 13 s on 4 vCPUs (AMD EPYC).", "Our DFT code, HSE06 single point with band energies, 2 runs (16 atoms, 48 k-points): 2.0 min (bands at 1 k-point) and 2.6 min (bands at 4 k-points) on 32 vCPUs (AMD EPYC).", "Our DFT code, r²SCAN single point with band energies (16 atoms, 72 k-points, bands at 4 k-points): 24 s on 4 vCPUs (AMD EPYC).", "Our DFT code, r²SCAN DFPT permittivity and Born charges with their ground state (16 atoms, 30 k-points): 2.5 min on 16 vCPUs (AMD EPYC).", "Our DFT code, r²SCAN DFPT Γ-point phonons with their ground state (16 atoms, 30 k-points): 21 min on 16 vCPUs (AMD EPYC).", "pydefect, finite-size charge corrections, 11 runs: 2 to 3 s each on 4 vCPUs (AMD EPYC), summing to 27 s.", "Its runs, timed or not, include those on the perfect crystal, and the semilocal search for the defect's structures."]}}